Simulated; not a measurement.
{"formula": "FeTi4S8", "space_group": "C2/m", "property": "vacancy", "of": {"defect": "Ti vacancy", "site": ["Ti", "4i", 0.2551, 0, 0.0065], "ends_as": "Fe on Ti's site beside a vacancy of Fe", "charge": 0}, "method": {"name": "r²SCAN supercell, relaxed in a fixed cell", "program": "dft", "known_error": "In 25 pure metals the vacancy's energy was 0.3 eV from the measured one on average and up to 1.1 eV off; no alloy or metallic compound was checked, and of magnetic compounds only two oxides, whose O vacancies were 0.3 and 0.9 eV too high."}, "notes": ["It is in a ferromagnetic supercell of 52 atoms that repeats every 10.7 Å.", "In the compound the chemical potential of Ti is at most its element's, and wherever it is lower, the vacancy costs less by as much.", "An element's sites are numbered in the order in which the structure lists them.", "The remaining notes are on the crystal's structure and ground state.", "Without a U, r²SCAN can turn an insulating sulfide or selenide with moments into a metal, as r²SCAN did GaV₄S₈ in our tests, though most such metals had no gap in HSE06 either.", "r²SCAN can give a metal moments that are too large, or that the real one lacks, and can choose the wrong order."], "values": {"formation_energy_with_its_atom_put_in_its_element_eV": 3.83, "the_same_with_no_atom_moved_eV": 5.15, "element_as": "ω-Ti (space group P6/mmm, lower in r²SCAN than its usual form)", "change_of_net_moment_muB": null}, "structure": {"cell": {"a": 11.51, "b": 6.867, "c": 8.221, "beta": 133.82}, "sites": [["Fe", "2a", 0, 0, 0], ["Ti", "4h", 0, 0.2598, 0.5], ["Ti", "4i", 0.2551, 0, 0.0065], ["S", "4i", 0.0356, 0, 0.331], ["S", "4i", 0.459, 0, 0.6675], ["S", "8j", 0.2091, 0.2481, 0.1684]], "relaxed_in": "r²SCAN", "starting_structure": "a calculated one from the Materials Project"}, "ground_state": {"method": "r²SCAN", "program": "dft", "energy_above_hull_meV_per_atom": 0, "magnetic_order": "ferromagnetic"}, "notes_on_the_results": {"notes": ["Of the sites that DFT relaxed, the cheapest is Ti2.", "Relaxing moves the nearest atoms: 6 S by 0.01 Å outwards on average. One Fe atom moves into the empty site and leaves its own, so the defect is an antisite beside a vacancy of Fe. The distances that shorten by 0.4 Å or more, to under 3.6 Å, are 3 Fe–S from 4.75 to 2.47 Å, 2 Fe–Ti from 4.47 to 3.22 Å and 4 Fe–Ti from 4.47 to 3.44 Å.", "The moved atom's spin is reversed from its direction in the crystal. The relaxed vacancy wasn't run with that spin as large but the other way, which may lie as low, so its moment is unsure.", "A learned potential (PET-OMat) gave DFT its first guesses, and found no other low minimum by pushing the atoms around this vacancy. The potential also relaxed nearby atoms of other elements into the empty site. Only its lowest result was a further starting structure for DFT, with one Fe moved in from 2.9 Å away. That led to the lowest form. No run began with a new bond between the anions around the site that the Fe left, which might lower the form with the moved Fe. A form with the site still empty could persist behind a barrier, which wasn't calculated. Such a starting structure might lower another site too. Such a search can miss a still lower form. Also relaxed: Ti2 from its first guess, 0.68 eV higher (its largest move is Fe's 0.13 Å); Ti1 from its first guess, 0.74 eV higher (its largest move is Ti's 0.13 Å); Ti1 from a pushed guess, 1.70 eV higher (its largest move is S's 0.72 Å and its shortest new contact is S–S at 2.09 Å). Part of that comparison is only on the relaxation's coarser k-points."]}, "run_times": {"this_property": ["The learned potential PET-OMat, relaxations of a supercell with a vacancy (51 atoms, 2 defect positions): 30 s on 16 vCPUs (AMD EPYC).", "r²SCAN relaxation in a fixed cell, 3 runs (51 atoms, 16 k-points, spin-polarised): from 42 s (5 steps) to 70 s (6 steps) on 16 vCPUs (AMD EPYC), summing to 2.9 min.", "r²SCAN single point, 4 runs (spin-polarised): from 33 s (51 atoms, 16 k-points) to 7.8 min (51 atoms, 180 k-points) on 16 vCPUs (AMD EPYC), summing to 12 min.", "r²SCAN single point (13 atoms, 4×4×4 k-mesh, spin-polarised): 44 s on 4 vCPUs (Intel Xeon).", "r²SCAN relaxation in a fixed cell, 3 runs (16 k-points, spin-polarised): from 2.7 min (51 atoms, 5 steps) to 4.2 min (52 atoms, 7 steps) on 16 vCPUs (Intel Xeon), summing to 10 min.", "r²SCAN single point, 2 runs (51 atoms, 16 k-points, spin-polarised): 5.7 to 5.8 min each on 4 vCPUs (Intel Xeon).", "r²SCAN single point (51 atoms, 180 k-points, spin-polarised): 13 min on 16 vCPUs (Intel Xeon).", "Together these used 11 vCPU-hours.", "Its runs, timed or not, include those on the perfect crystal, but not any shared ones behind its element's energy.", "Besides those, the learned potential PET-OMat, relaxations with an atom of another element moved into the empty site: 8 min on 16 vCPUs (AMD EPYC), for 64 vacancies at once."]}}